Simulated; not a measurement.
{"formula": "AgMgGaTe3", "space_group": "Cm", "property": "Seebeck coefficient against doping and temperature", "of": {"carriers": "electrons"}, "method": {"name": "Boltzmann equation at a constant relaxation time, on HSE06's bands with spin–orbit coupling, as our own script fitted them to its levels and r²SCAN's", "program": "The DFT code and BoltzTraP2 26.3.1", "known_error": "In our tests on 16 doped crystals with gaps under 1 eV in r²SCAN, it missed 66 measured coefficients by 20 μV/K in the median, and nine in ten by under 70."}, "notes": ["BoltzTraP2 interpolated the bands from 653 k-points that symmetry leaves distinct, and misses further points near the edges by about 1 meV.", "Each mass is that of one parabolic band with as many electrons and the same conductivity or Seebeck coefficient. Those are of the electrons alone, and count the undoped crystal's own among them.", "The values without an axis are for grains of all orientations side by side. In so low a symmetry the axes are the conductivity's principal ones, which are found anew at each doping and temperature.", "While one sign of carrier conducts, the coefficient depends on how the relaxation time changes with energy, and not on its length. The second set of values has scattering in proportion to the density of states, which in doped crystals missed measurements by more, nearly always falling short, and sometimes had the wrong sign.", "Doping only moves the Fermi level in the static crystal's bands, which is crude at 10²¹ per cm³. Phonon drag and polarons are left out, and whether the crystal can be so doped or so heated isn't calculated.", "The remaining notes are on the crystal's structure and ground state.", "r²SCAN+rVV10 puts Cu's and Ag's filled d levels too high, so such a compound's gap is typically 0.6 to 1.1 eV too narrow, and can close."], "caution": "Some of these results are doubtful; see the notes after them.", "values": {"net_doping_per_cm3": [1e+18, 1e+19, 1e+20, 1e+21], "seebeck_coefficient_microvolt_per_K": {"300 K": [-334, -187, -80, -22], "600 K": [-493, -305, -150, -42], "900 K": [-559, -378, -201, -58]}, "seebeck_coefficient_with_scattering_by_density_of_states_microvolt_per_K": {"300 K": [-207, -54, -29, -24], "600 K": [-345, -164, -58, -41], "900 K": [-432, -246, -99, -54]}, "seebeck_coefficient_by_axis_microvolt_per_K": {"best conducting": {"300 K": [-346, -198, -89, -27], "600 K": [-512, -323, -167, -51], "900 K": [-577, -400, -221, -69]}, "second": {"300 K": [-323, -175, -70, 4], "600 K": [-470, -283, -126, 5], "900 K": [-530, -344, -164, 0]}, "third": {"300 K": [-318, -171, -63, 4], "600 K": [-460, -272, -112, 7], "900 K": [-521, -330, -150, 2]}}, "conductivity_over_relaxation_time_1e18_per_ohm_m_s": {"300 K": [0.15, 1.3, 10, 61], "600 K": [0.11, 1.1, 9.2, 60], "900 K": [0.095, 0.92, 8.3, 58]}, "conductivity_over_relaxation_time_by_axis_1e18_per_ohm_m_s": {"best conducting": {"300 K": [0.23, 2.1, 18, 150], "600 K": [0.2, 1.9, 18, 150], "900 K": [0.18, 1.8, 17, 150]}, "second": {"300 K": [0.12, 1.0, 6.9, 20], "600 K": [0.081, 0.77, 5.9, 19], "900 K": [0.061, 0.58, 4.8, 17]}, "third": {"300 K": [0.093, 0.76, 4.8, 10], "600 K": [0.058, 0.55, 3.9, 9.6], "900 K": [0.041, 0.39, 3.1, 9.0]}}, "undoped_seebeck_coefficient_microvolt_per_K": {"600 K": -326, "900 K": -226}, "undoped_seebeck_coefficient_with_scattering_by_density_of_states_microvolt_per_K": {"600 K": -699, "900 K": -442}, "undoped_seebeck_coefficient_by_axis_microvolt_per_K": {"best conducting": {"600 K": -164, "900 K": -146}, "second": {"600 K": -495, "900 K": -314}, "third": {"600 K": -890, "900 K": -612}}, "undoped_conductivity_over_relaxation_time_1e18_per_ohm_m_s": {"600 K": 0.00038, "900 K": 0.018}, "undoped_conductivity_over_relaxation_time_by_axis_1e18_per_ohm_m_s": {"best conducting": {"600 K": 0.00076, "900 K": 0.039}, "second": {"600 K": 0.00024, "900 K": 0.01}, "third": {"600 K": 0.00014, "900 K": 0.0058}}, "undoped_carriers_of_each_sign_per_cm3": {"600 K": 2300000000000000.0, "900 K": 1.3e+17}, "fermi_level_above_the_conduction_band_bottom_eV": {"300 K": [-0.02, 0.06, 0.18, 0.46], "600 K": [-0.13, -0.01, 0.15, 0.46], "900 K": [-0.28, -0.1, 0.11, 0.45]}, "conductivity_mass_in_electron_masses": {"300 K": [0.19, 0.22, 0.28, 0.46], "600 K": [0.25, 0.26, 0.31, 0.47], "900 K": [0.3, 0.31, 0.34, 0.49]}, "seebeck_mass_in_electron_masses": {"300 K": [0.29, 0.4, 0.6, 0.72], "600 K": [0.5, 0.53, 0.66, 0.7], "900 K": [0.62, 0.63, 0.7, 0.66]}, "highest_power_factor_over_relaxation_time_1e10_W_per_m_K2_s": {"300 K": 7.1, "600 K": 23, "900 K": 38}, "doping_at_that_power_factor_per_cm3": {"300 K": 4e+20, "600 K": 3e+20, "900 K": 3e+20}, "seebeck_coefficient_at_that_power_factor_microvolt_per_K": {"300 K": -47, "600 K": -105, "900 K": -140}, "with_a_coefficient_of_at_least_100_microvolt_per_K": {"highest_power_factor_over_relaxation_time_1e10_W_per_m_K2_s": {"300 K": 6.5}, "doping_at_that_power_factor_per_cm3": {"300 K": 6e+19}, "seebeck_coefficient_at_that_power_factor_microvolt_per_K": {"300 K": -100}}, "gap_of_these_bands_eV": 0.97}, "structure": {"cell": {"a": 14.784, "b": 4.408, "c": 6.409, "beta": 115.9}, "sites": [["Ag", "2a", 0, 0, 0], ["Mg", "2a", 0.328, 0, 0.3292], ["Ga", "2a", 0.6594, 0, 0.6423], ["Te", "2a", 0.1619, 0, 0.8896], ["Te", "2a", 0.4988, 0, 0.2574], ["Te", "2a", 0.8239, 0, 0.5852]], "relaxed_in": "r²SCAN+rVV10", "starting_structure": "a calculated one, made by putting other elements into a structure from the Materials Project or the Crystallography Open Database and relaxing it with the learned potential PET-OMat"}, "ground_state": {"method": "r²SCAN+rVV10", "program": "dft", "energy_above_hull_meV_per_atom": 31, "magnetic_order": "none"}, "notes_on_the_results": {"notes": ["The bands are r²SCAN's, corrected by a fit to HSE06's own levels at 43 k-points. Near the edges the fit misses a point that is left out of it by about 1 meV, on average.", "The bands have a gap of 0.97 eV, against a gap of 0.57 eV in r²SCAN with spin–orbit coupling. HSE06 was made self-consistent on a thin k-mesh, which can widen a narrow gap by about 0.05 eV.", "Within 0.3 eV of their bottom, the conduction bands have minima at Γ (one valley) and at a point near k = (0.64, 0, 0.32) (2 valleys, 0.07 eV higher). Here k is in the reciprocal axes of the conventional cell. Valleys with a barrier of under 15 meV between them count as one.", "The undoped crystal's own electrons and holes change the coefficient by 10 μV/K or more up to 10¹⁸ per cm³ at 900 K, and the second set's often at heavier doping and lower temperature too. Those values hang on the gap, and on giving electrons and holes the same relaxation time.", "The undoped values hang on the gap, and the coefficient above all on the assumption that electrons and holes have the same relaxation time. At 600 K they hold only for a perfect crystal, since a real one's defects can outnumber so few carriers. At 300 K the gap is too wide for the sums to give them.", "The highest power factor is sought among the dopings of 10¹⁷ to 10²¹ per cm³ that give the coefficient the carriers' own sign, and leave the Fermi level within 0.5 eV of the gap. At 300 K its coefficient is under 100 μV/K in size, so the carriers' own conduction of heat would leave a poor thermoelectric."]}, "run_times": {"this_property": ["r²SCAN single point, 2 runs (6 atoms): 9 s (48 k-points) and 18 s (192 k-points) on 4 vCPUs (AMD EPYC).", "r²SCAN single point with band energies, 2 runs (6 atoms, 135 k-points): 16 s (bands at 21 k-points) and 34 s (bands at 164 k-points) on 4 vCPUs (AMD EPYC).", "r²SCAN+SOC single point with band energies, 8 runs (6 atoms, 120 k-points): from 15 s (bands at 12 k-points) to 45 s (bands at 127 k-points) on 16 vCPUs (AMD EPYC), summing to 4.2 min.", "Gaussian-process model of a hybrid's correction to the bands, 3 runs: 2 s each on 4 vCPUs (AMD EPYC), summing to 6 s.", "HSE06+SOC single point with band energies, 2 runs (6 atoms, 30 k-points, light settings): 2.2 min (bands at 18 k-points) and 2.5 min (bands at 13 k-points) on 16 vCPUs (AMD EPYC).", "BoltzTraP2, band interpolation and Boltzmann transport (6 atoms, 8 bands, 653 irreducible k-points): 25 s on 4 vCPUs (AMD EPYC).", "BoltzTraP2, band interpolation and search for valleys (6 atoms, 8 bands, 653 irreducible k-points): 22 s on 4 vCPUs (AMD EPYC).", "Together these used 2.5 vCPU-hours."]}}